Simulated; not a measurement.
{"formula": "TiNbO4", "space_group": "C2/m", "property": "phonon spectrum", "method": {"name": "harmonic phonons by finite displacements in r²SCAN+U", "program": "The DFT code for the forces and phonopy 4.13 for the interpolation, with our own scripts for the force constants and sums", "known_error": "In our tests of r²SCAN on magnetic insulators, mostly with a U, the highest optical frequency at Γ, without any longitudinal shift, was typically 1% from the measured one and at worst 35% (17 crystals), and the entropy, which lacks the spins' part, up to 22% too low (4)."}, "notes": ["The force constants are from frozen waves at 8 distinct wavevectors, on a superlattice that is at least 7 Å across.", "Its magnetic state has less symmetry than its space group, as has any distortion that comes with it, which can split modes, and where it makes two kinds of one named point, the softer is listed.", "The LO–TO splitting is from Born charges and ε∞ found by perturbation theory with PBEsol+U, on the crystal as relaxed in PBEsol+U, with a U of 4 eV on Ti, so the longitudinal modes and the highest frequency are less sure than the rest.", "The optical frequencies at Γ are without the shift of the longitudinal modes.", "The sums over the modes are given whether or not the crystal survives to each temperature, and leave out anharmonicity, thermal expansion and the spins' part.", "An instability between the calculated wavevectors could be missed, as could a weak one to a uniform strain.", "The Debye temperature is that of a Debye spectrum with the same mean frequency, and can lie far from the usual one, which rests on the sound waves.", "Wavevectors q are in the reciprocal axes of the conventional cell.", "The remaining notes are on the crystal's structure and ground state.", "r²SCAN+U can choose the wrong magnetic order, or give one to a crystal that really has none.", "A U can give moments to a compound with one d electron that really has none, as it does the metal SrVO₃, and VO₂, whose ions really pair."], "caution": "Some of these results are doubtful; see the notes after them.", "structure": {"cell": {"a": 12.516, "b": 3.92, "c": 6.696, "beta": 106.3}, "sites": [["Ti", "4i", 0.202, 0, 0.3055], ["Nb", "4i", 0.1031, 0, 0.7236], ["O", "4i", 0.0536, 0, 0.362], ["O", "4i", 0.1375, 0, 0.0056], ["O", "4i", 0.2524, 0, 0.6403], ["O", "4i", 0.3688, 0, 0.3023]], "relaxed_in": "r²SCAN+U (U = 1.4 eV on Ti)", "starting_structure": "a calculated one from the Alexandria database"}, "values": {"has_imaginary_modes": false, "highest_frequency_cm-1": 926, "optical_frequencies_at_gamma_cm-1": [95, 133, 149, 153, 186, 202, 213, 246, 246, 249, 250, 274, 274, 299, 314, 347, 349, 362, 378, 390, 423, 434, 451, 465, 472, 473, 486, 588, 617, 663, 716, 795, 823], "highest_longitudinal_frequency_at_gamma_cm-1": 926, "frequencies_at_zone_boundary_cm-1": {"q = (0, 0, 1/2)": [51, 61, 82, 131, 136, 162, 163, 169, 202, 212, 224, 239, 246, 274, 282, 291, 302, 317, 341, 345, 363, 409, 417, 422, 451, 462, 468, 475, 489, 498, 583, 617, 680, 726, 812, 877], "q = (1, 0, 0)": [63, 89, 90, 112, 153, 164, 170, 223, 225, 229, 233, 245, 252, 253, 254, 257, 271, 284, 302, 310, 358, 380, 400, 435, 450, 469, 472, 489, 519, 571, 589, 619, 664, 774, 803, 825], "q = (1, 0, 1/2)": [70, 83, 128, 130, 153, 161, 165, 194, 203, 219, 232, 248, 252, 252, 261, 273, 294, 295, 318, 325, 375, 403, 404, 416, 436, 455, 474, 492, 514, 557, 584, 614, 620, 750, 822, 858], "q = (1/2, 1/2, 0)": [107, 109, 131, 153, 154, 163, 192, 206, 215, 227, 269, 278, 295, 299, 313, 330, 339, 341, 347, 360, 370, 371, 382, 398, 421, 434, 448, 455, 581, 603, 612, 656, 721, 739, 833, 834], "q = (1/2, 1/2, 1/2)": [126, 136, 137, 154, 167, 168, 176, 216, 218, 228, 247, 273, 288, 300, 328, 331, 335, 343, 353, 354, 373, 381, 392, 407, 424, 436, 446, 449, 581, 601, 615, 624, 708, 742, 844, 854]}, "dispersion_cm-1": {"(ζ, 0, 0)": {"ζ = 0": [0, 0, 0, 95, 133, 149, 153, 186, 202, 219, 246, 246, 249, 251, 274, 274, 301, 314, 347, 362, 373, 378, 390, 423, 451, 463, 465, 473, 486, 569, 589, 617, 663, 795, 822, 825], "ζ = 1/2*": [39, 46, 94, 98, 129, 153, 174, 191, 209, 226, 242, 244, 251, 253, 265, 270, 291, 297, 325, 340, 361, 378, 394, 429, 451, 465, 472, 487, 494, 572, 589, 618, 664, 783, 813, 827], "ζ = 1": [63, 89, 90, 112, 153, 164, 170, 223, 225, 229, 233, 245, 252, 253, 254, 257, 271, 284, 302, 310, 358, 380, 400, 435, 450, 469, 472, 489, 519, 571, 589, 619, 664, 774, 803, 825]}, "(0, ζ, 0)": {"ζ = 0": [0, 0, 0, 95, 133, 149, 185, 186, 202, 213, 246, 247, 249, 250, 274, 299, 304, 314, 347, 349, 362, 378, 390, 423, 434, 451, 465, 472, 486, 581, 617, 663, 716, 779, 795, 823], "ζ = 1/2*": [107, 119, 132, 144, 153, 164, 180, 211, 225, 229, 261, 276, 292, 303, 317, 331, 335, 345, 350, 361, 370, 374, 379, 397, 409, 436, 447, 461, 580, 604, 614, 656, 721, 739, 834, 835], "ζ = 1": [63, 89, 90, 112, 153, 164, 170, 223, 225, 229, 233, 245, 252, 253, 254, 257, 271, 284, 302, 310, 358, 380, 400, 435, 450, 469, 472, 489, 519, 571, 589, 619, 664, 774, 803, 825]}, "(0, 0, ζ)": {"ζ = 0": [0, 0, 0, 95, 133, 149, 153, 186, 202, 214, 246, 247, 249, 273, 274, 276, 312, 331, 347, 361, 362, 378, 419, 423, 451, 465, 470, 473, 486, 520, 588, 617, 663, 741, 795, 926], "ζ = 1/4*": [33, 40, 90, 100, 135, 144, 157, 174, 204, 218, 221, 243, 265, 269, 277, 284, 313, 326, 331, 355, 364, 391, 418, 427, 449, 463, 474, 478, 487, 505, 586, 617, 672, 732, 804, 903], "ζ = 1/2": [51, 61, 82, 131, 136, 162, 163, 169, 202, 212, 224, 239, 246, 274, 282, 291, 302, 317, 341, 345, 363, 409, 417, 422, 451, 462, 468, 475, 489, 498, 583, 617, 680, 726, 812, 877]}}, "density_of_states": {"bin_width_cm-1": 50, "percent_of_modes": [0, 3, 8, 9, 11, 11, 11, 10, 9, 5, 2, 4, 5, 2, 3, 1, 4, 2, 0]}, "mean_frequency_cm-1": 372, "mean_frequency_by_element_cm-1": {"Ti": 286, "Nb": 256, "O": 422}, "debye_temperature_of_the_mean_frequency_K": 713, "widest_gap_cm-1": 0, "zero_point_energy_meV_per_atom": 69.2, "vibrational_free_energy_meV_per_atom": {"50 K": 69, "100 K": 68, "200 K": 60, "298 K": 45, "600 K": -36, "1000 K": -198}, "vibrational_entropy_J_per_K_mol_atoms": {"50 K": 0.8, "100 K": 3.6, "200 K": 11.1, "298 K": 17.9, "600 K": 32.7, "1000 K": 44.8}, "isochoric_heat_capacity_J_per_K_mol_atoms": {"50 K": 2.0, "100 K": 7.0, "200 K": 14.8, "298 K": 18.8, "600 K": 23.0, "1000 K": 24.2}, "isochoric_specific_heat_at_298_K_J_per_g_K": 0.552, "mean_on_site_force_constant_N_per_m": {"Ti": 270, "Nb": 510, "O": 208}, "rms_displacement_along_one_axis_at_298_K_Å": null, "rms_displacement_along_one_axis_at_0_K_Å": null, "rms_displacement_by_axis_at_298_K_Å": null}, "ground_state": {"method": "r²SCAN+U", "program": "dft", "energy_above_hull_meV_per_atom": 0, "magnetic_order": "antiferromagnetic"}, "notes_on_the_results": {"notes": ["No mode is imaginary at the wavevectors that were calculated. Between them the interpolation dips to 4i cm⁻¹ in a few modes, which is probably its own error.", "The zone's boundary is listed only where a wave doubles the cell. The softest mode there has 58% of its kinetic energy on Nb, 25% on O and 18% on Ti, and moves the atoms mostly along b.", "The spectrum has no gap wider than 6 cm⁻¹.", "The displacements are unsettled and may be far off, and the sums at 50 to 200 K are less sure than the rest, since they rest on the longest waves, which the interpolation makes too soft.", "The forces are those of its calculated antiferromagnetic order at 0 K.", "The dispersion's lines are in the reciprocal axes of the conventional cell, and run from Γ up to the wave that doubles the primitive cell. A point with * is interpolated, which is least sure for the lowest branches, and can make a real mode imaginary. At ζ = 0 the longitudinal modes have their shift for that direction. On a superlattice under 10 Å across, a low mode with * can be off by half or more, as one was in our test of HfVGe. The moments make some equivalent directions unlike. Each line is only one of those, and its indices don't say which. Here the interpolation may well make the lowest modes too soft."]}, "run_times": {"this_property": ["r²SCAN+U single point, 163 runs (spin-polarised): from 45 s (24 atoms, 192 k-points) to 4.0 min (48 atoms, 96 k-points) on 16 vCPUs, summing to 6.0 h.", "PBEsol+U single point, 3 runs (24 atoms, spin-polarised): from 9 s (36 k-points) to 25 s (140 k-points) on 16 vCPUs (AMD EPYC), summing to 45 s.", "PBEsol+U single point, 2 runs (24 atoms, 18 k-points, spin-polarised, light settings): 12 to 14 s each on 4 vCPUs (AMD EPYC).", "PBEsol+U search for the lowest filling of the orbitals, 2 runs (24 atoms, 12 k-points, spin-polarised, light settings): 10 s to 2.1 min each on 4 vCPUs (AMD EPYC).", "PBEsol+U relaxation (24 atoms, 36 k-points, spin-polarised, 7 steps): 20 s on 16 vCPUs (AMD EPYC).", "PBEsol+U single point with band energies, 2 runs (24 atoms, 140 k-points, spin-polarised): 30 s (bands at 31 k-points) and 42 s (bands at 102 k-points) on 16 vCPUs (AMD EPYC).", "PBEsol+U DFPT permittivity and Born charges with their ground state (24 atoms, 48 k-points, 4×4×4 k-mesh for the field's response in a reduced basis, spin-polarised): 5.0 min on 16 vCPUs (AMD EPYC).", "phonopy, phonon spectrum and thermal properties from given force constants (12 atoms): 7 s on 4 vCPUs (AMD EPYC).", "phonopy, phonon density of states from given force constants (12 atoms): 4 s on 4 vCPUs (AMD EPYC).", "phonopy, phonon dispersion from given force constants (12 atoms): 2 s on 4 vCPUs (AMD EPYC).", "Together these used 98 vCPU-hours."]}}